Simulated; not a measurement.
{"formula": "Zr5Te8", "space_group": "C2/m", "property": "electric field gradients and quadrupole couplings", "method": {"name": "r²SCAN+rVV10", "program": "dft", "known_error": "In our tests on 74 crystals, 83 quadrupole couplings of various elements lay typically 10% from the measured ones, and within 25% four times in five, though small ones can be far off."}, "notes": ["The gradients are for atoms at rest. Vzz is the tensor's principal value of largest size. A coupling is the size of eQVzz/h, for the isotope's tabulated quadrupole moment Q (Stone, IAEA, INDC(NDS)-0833, 2021). A site's number counts its element's sites in the structure's order.", "Spin–orbit coupling is left out, which can move the gradients at and beside Te. In our tests it moved some heavy elements' by next to nothing, and Bi's in Bi₂Se₃ by over half."], "caution": "Some of these results are doubtful; see the notes after them.", "structure": {"cell": {"a": 13.466, "b": 8.057, "c": 9.659, "beta": 133.83}, "sites": [["Zr", "2a", 0, 0, 0], ["Zr", "4h", 0, 0.2675, 0.5], ["Zr", "4i", 0.2503, 0, 0.0132], ["Te", "4i", 0.0475, 0, 0.3413], ["Te", "4i", 0.4513, 0, 0.6706], ["Te", "8j", 0.2037, 0.2603, 0.1726]], "relaxed_in": "r²SCAN+rVV10", "starting_structure": "a guess, made by putting other elements into another crystal's structure, and relaxing or resizing it with learned potentials"}, "values": {"sites": {"Zr1": {"Vzz_1e21_V_per_m2": -9.96, "asymmetry": 0.02, "Vzz_axis": "along a", "isotope": "91Zr", "quadrupole_coupling_size_MHz": 42.4, "highest_NQR_line_MHz": 12.7}, "Zr2": {"Vzz_1e21_V_per_m2": -3.75, "asymmetry": 0.39, "Vzz_axis": "at 45° to its shortest bond (to Te)", "isotope": "91Zr", "quadrupole_coupling_size_MHz": 16.0, "highest_NQR_line_MHz": 4.66}, "Zr3": {"Vzz_1e21_V_per_m2": -7.91, "asymmetry": 0.15, "Vzz_axis": "at 40° to its shortest bond (to Te)", "isotope": "91Zr", "quadrupole_coupling_size_MHz": 33.7, "highest_NQR_line_MHz": 10.1}, "Te1": {"Vzz_1e21_V_per_m2": -2.62, "asymmetry": 0.58}, "Te2": {"Vzz_1e21_V_per_m2": 1.55, "asymmetry": 0.71}, "Te3": {"Vzz_1e21_V_per_m2": 2.14, "asymmetry": 0.84}}}, "ground_state": {"method": "r²SCAN+rVV10", "program": "dft", "energy_above_hull_meV_per_atom": 0, "magnetic_order": "none"}, "notes_on_the_results": {"notes": ["At Te1, Te2 and Te3, a coarser mesh of k-points may change the gradient by up to a quarter, or by 0.04 × 10²¹ V/m² where it is small.", "Where the asymmetry is near 1, Vzz's sign and axis say little."]}, "run_times": {"this_property": ["r²SCAN+rVV10 single point with electric field gradients, 2 runs (13 atoms): 17 s (240 k-points) and 34 s (500 k-points) on 16 vCPUs (AMD EPYC)."]}}